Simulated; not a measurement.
{"formula": "Bi2Sb2Te3Se3", "space_group": "R3m", "property": "band gap", "method": {"name": "HSE06, without phonons or spin–orbit coupling, but for the values that name the coupling", "program": "dft", "known_error": "In our tests on 56 compounds of Tl, Pb or Bi, HSE06 without spin–orbit coupling missed the measured gap by 0.5 eV on average, and was usually too wide."}, "notes": ["The change that spin–orbit coupling makes to the gap is from HSE06 made self-consistent with it.", "The gap with the coupling is the one to compare with measurement.", "In our tests on 16 gaps under 4 eV, HSE06 with the coupling was 0.2 eV narrower than measured on average, and it can be 1 eV narrower in an ionic crystal.", "The remaining notes are on the crystal's structure and ground state.", "The ground state's two gaps alone don't show whether spin–orbit coupling has inverted the bands."], "caution": "Some of these results are doubtful; see the notes after them.", "values": {"band_gap_eV": 0.54, "gap_type": "direct", "valence_top_at": "Γ", "conduction_bottom_at": "Γ", "least_direct_gap_eV": 0.54, "band_gap_with_spin_orbit_eV": 0.06, "least_direct_gap_with_spin_orbit_eV": 0.06}, "structure": {"cell": {"a": 4.212, "c": 60.521}, "sites": [["Bi", "3a", 0, 0, 0], ["Bi", "3a", 0, 0, 0.4959], ["Sb", "3a", 0, 0, 0.1018], ["Sb", "3a", 0, 0, 0.6058], ["Te", "3a", 0, 0, 0.1924], ["Te", "3a", 0, 0, 0.4069], ["Te", "3a", 0, 0, 0.9106], ["Se", "3a", 0, 0, 0.3023], ["Se", "3a", 0, 0, 0.6919], ["Se", "3a", 0, 0, 0.7984]], "relaxed_in": "r²SCAN+rVV10", "starting_structure": "a calculated one from the Materials Project"}, "ground_state": {"method": "r²SCAN+rVV10", "program": "dft", "energy_above_hull_meV_per_atom": 2, "band_gap_eV": 0.4, "band_gap_with_spin_orbit_eV": 0.11, "magnetic_order": "none"}, "notes_on_the_results": {"notes": ["In so narrow a gap the coupling may have inverted the bands, which this calculation doesn't check."]}, "run_times": {"this_property": ["HSE06 single point with band energies, 2 runs (10 atoms, bands at 3 k-points): 39 s (25 k-points) and 44 s (49 k-points) on 16 vCPUs (AMD EPYC).", "HSE06+SOC single point with band energies, 4 runs (10 atoms, 49 k-points): from 4.6 min (bands at 1 k-point) to 10 min (bands at 15 k-points) on 32 vCPUs (AMD EPYC), summing to 35 min.", "Together these used 19 vCPU-hours."]}}